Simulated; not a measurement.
{"formula": "K2CdP2O7", "space_group": "C2/c", "property": "Seebeck coefficient against doping and temperature", "of": {"carriers": "holes"}, "method": {"name": "Boltzmann equation at a constant relaxation time, on HSE06's bands with spin–orbit coupling, as our own script fitted them to its levels and r²SCAN's", "program": "The DFT code and BoltzTraP2 26.3.1", "known_error": "In our only tests with gaps over 1 eV in r²SCAN, on three oxides and TiCoSb, whose gaps reach 2.2 eV, it fell short of all 14 measured coefficients, typically by a third. Our checks add no k-points between the lines that a note describes, so a value can occasionally be off by several times what they show, above all where many bands cross near an edge, as in a supercell."}, "notes": ["Each mass is that of one parabolic band with as many holes and the same conductivity or Seebeck coefficient.", "The values without an axis are for grains of all orientations side by side. In so low a symmetry the axes are the conductivity's principal ones, which are found anew at each doping and temperature.", "While one sign of carrier conducts, the coefficient depends on how the relaxation time changes with energy, and not on its length. The second set of values has scattering in proportion to the density of states, which in doped crystals missed measurements by more, nearly always falling short, and sometimes had the wrong sign.", "Doping only moves the Fermi level in the static crystal's bands, which is crude at 10²¹ per cm³. Phonon drag and polarons are left out, and whether the crystal can be so doped or so heated isn't calculated.", "The remaining notes are on the crystal's structure and ground state.", "The gap in r²SCAN is typically 20 to 30% too narrow, by our tests."], "caution": "Some of these results are doubtful; see the notes after them.", "structure": {"cell": {"a": 9.766, "b": 5.56, "c": 12.806, "beta": 106.88}, "sites": [["K", "8f", 0.1497, 0.2073, 0.668], ["Cd", "4c", 0.25, 0.25, 0], ["P", "8f", 0.027, 0.2828, 0.3699], ["O", "4e", 0, 0.1554, 0.25], ["O", "8f", 0.1048, 0.4818, 0.8654], ["O", "8f", 0.1123, 0.0957, 0.4467], ["O", "8f", 0.1241, 0.3219, 0.1215]], "relaxed_in": "r²SCAN", "starting_structure": "a measured one from the Crystallography Open Database"}, "values": {"net_doping_per_cm3": [1e+18, 1e+19, 1e+20, 1e+21], "seebeck_coefficient_microvolt_per_K": {"300 K": [620, 422, 234, 102], "600 K": [745, 547, 351, 174], "900 K": [806, 607, 410, 220]}, "seebeck_coefficient_with_scattering_by_density_of_states_microvolt_per_K": {"300 K": [544, 347, 155, 9], "600 K": [655, 456, 260, 84], "900 K": [723, 525, 328, 141]}, "seebeck_coefficient_by_axis_microvolt_per_K": {"best conducting": {"300 K": [630, 433, 245, 111], "600 K": [751, 552, 356, 175], "900 K": [804, 606, 408, 215]}, "second": {"300 K": [615, 418, 230, 104], "600 K": [749, 551, 355, 181], "900 K": [810, 612, 415, 225]}, "third": {"300 K": [596, 398, 207, 59], "600 K": [714, 516, 320, 150], "900 K": [804, 606, 410, 230]}}, "conductivity_over_relaxation_time_1e18_per_ohm_m_s": {"300 K": [0.0088, 0.087, 0.81, 5.3], "600 K": [0.0049, 0.049, 0.48, 3.9], "900 K": [0.0034, 0.034, 0.33, 3.0]}, "conductivity_over_relaxation_time_by_axis_1e18_per_ohm_m_s": {"best conducting": {"300 K": [0.014, 0.14, 1.4, 9.8], "600 K": [0.0087, 0.087, 0.85, 7.2], "900 K": [0.0061, 0.061, 0.6, 5.4]}, "second": {"300 K": [0.0069, 0.069, 0.64, 4.0], "600 K": [0.0039, 0.038, 0.37, 3.1], "900 K": [0.0027, 0.027, 0.27, 2.4]}, "third": {"300 K": [0.0049, 0.049, 0.44, 2.1], "600 K": [0.0021, 0.021, 0.2, 1.4], "900 K": [0.0014, 0.013, 0.13, 1.1]}}, "fermi_level_below_the_valence_band_top_eV": {"300 K": [-0.12, -0.06, 0.0, 0.09], "600 K": [-0.33, -0.21, -0.09, 0.05], "900 K": [-0.56, -0.38, -0.2, -0.01]}, "conductivity_mass_in_electron_masses": {"300 K": [3.2, 3.2, 3.5, 5.3], "600 K": [5.7, 5.8, 5.9, 7.2], "900 K": [8.3, 8.3, 8.4, 9.4]}, "seebeck_mass_in_electron_masses": {"300 K": [2.7, 2.7, 2.8, 3.7], "600 K": [3.5, 3.5, 3.5, 3.8], "900 K": [3.7, 3.7, 3.7, 3.8]}, "highest_power_factor_over_relaxation_time_1e10_W_per_m_K2_s": {"300 K": 5.6, "600 K": 12, "900 K": 14}, "doping_at_that_power_factor_per_cm3": {"300 K": 6e+20, "600 K": 1e+21, "900 K": 1e+21}, "seebeck_coefficient_at_that_power_factor_microvolt_per_K": {"300 K": 125, "600 K": 174, "900 K": 220}, "gap_of_these_bands_eV": 5.91}, "ground_state": {"method": "r²SCAN", "program": "dft", "energy_above_hull_meV_per_atom": 0, "magnetic_order": "none"}, "notes_on_the_results": {"notes": ["The bands are r²SCAN's, corrected by a fit to HSE06's own levels at 36 k-points. Near the edges the fit misses a point that is left out of it by about 1 meV, on average.", "The bands have a gap of 5.91 eV, against a gap of 4.76 eV in r²SCAN with spin–orbit coupling.", "The sums count the calculated bands' states within 1.2 eV of the band edges, with BoltzTraP2's limit on the Fermi function's argument (fd._FD_XMAX) set to 60. For the second set, our script finds the mean squared velocity at each energy in bins of 0.005 meV, on up to eight randomly shifted k-meshes.", "BoltzTraP2 interpolated the bands from 627 k-points that symmetry leaves distinct, and misses further points near the edges by about 1 meV. The crystal's lattice planes lie up to 12.3 Å apart, so each k-point near a band edge was put on a line of 16 across the zone, at right angles to those planes. As a check, the sums were repeated with lines of half as many, and with a Fourier series that is smoother from one line to the next, each time with other random shifts. That changes the given tables of Seebeck coefficients and conductivities by 3% or less, with a coefficient's size taken as at least 86 μV/K and at most 500.", "The highest power factor is sought among the dopings of 10¹⁷ to 10²¹ per cm³ that give the coefficient the carriers' own sign, and leave the Fermi level within 0.5 eV of the gap. At 600 and 900 K it is still rising at one of those limits."]}, "run_times": {"this_property": ["r²SCAN+SOC single point with band energies, 6 runs (24 atoms, 32 k-points): from 16 s (bands at 6 k-points) to 47 s (bands at 65 k-points) on 16 vCPUs (AMD EPYC), summing to 2.8 min.", "Gaussian-process model of a hybrid's correction to the bands, 3 runs: 1 to 2 s each on 4 vCPUs, summing to 5 s.", "HSE06+SOC single point with band energies, 4 runs (24 atoms, 15 k-points, light settings): from 58 s (bands at 6 k-points) to 79 s (bands at 9 k-points) on 32 vCPUs, summing to 4.4 min.", "r²SCAN+SOC single point with band energies, 6 runs (24 atoms, 32 k-points): from 56 s (bands at 84 k-points) to 3.2 min (bands at 85 k-points) on 16 vCPUs (Intel Xeon), summing to 11 min.", "BoltzTraP2, band interpolation and Boltzmann transport, 3 runs (24 atoms, 14 bands): from 14 s (319 irreducible k-points) to 24 s (627 irreducible k-points) on 4 vCPUs (AMD EPYC), summing to 61 s.", "Together these used 6.2 vCPU-hours."]}}